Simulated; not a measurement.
{"formula": "In2Ta3Cl9", "space_group": "C2/m", "property": "point defect", "of": {"defect": "interstitial H"}, "method": {"name": "HSE06 supercell at one k-point, with the atoms held where r²SCAN+rVV10 left them after a search in PBEsol, and corrected for its size", "program": "VASP 6.6.1, with our DFT code for the band gap and the permittivities, and pydefect 0.10.1 for the correction", "known_error": "Hydrogen's levels were 0.09 eV from measured ones on average in eight semiconductors."}, "notes": ["Charges from +1 to −1 were calculated, in a supercell of 56 atoms whose images lie 11.1 Å apart. There, at one mean-value k-point, away from Γ, VASP relaxed 13 defect structures with PBEsol, and then, with r²SCAN+rVV10, the best at each charge that the defect held. A relaxation stops, often at its first step in the second functional, once it is predicted to gain under 4 meV more in the first or 8 meV in the second, and that gain is counted. One that runs out of steps may have up to 50 meV left. The size correction (after Kumagai and Oba) uses a static permittivity of 9.7 to 12.4 by axis.", "Only its likeliest places were calculated, so a lower one may have been missed. Only the nearest neighbours are listed, so longer bonds may be left out.", "The remaining notes are on the crystal's structure and ground state.", "The gap of a halide in r²SCAN+rVV10 is typically 25 to 35% too narrow, by our tests.", "With spin–orbit coupling a gap in r²SCAN+rVV10 is usually too narrow, so it needn't be nearer the real one than the gap without."], "caution": "Some of these results are doubtful; see the notes after them.", "values": {"host_band_gap_eV": 1.67, "stable_charges": null, "transition_levels": [{"charges": "+1/-1", "above_valence_band_eV": null, "below_conduction_band_eV": null}]}, "structure": {"cell": {"a": 11.067, "b": 14.834, "c": 9.483, "beta": 117.2}, "sites": [["In", "8j", 0.1007, 0.1477, 0.34], ["Ta", "4i", 0.3992, 0, 0.1345], ["Ta", "8j", 0.1274, 0.4035, 0.1417], ["Cl", "4g", 0, 0.2686, 0], ["Cl", "4i", 0.1908, 0, 0.6609], ["Cl", "4i", 0.2698, 0, 0.3022], ["Cl", "8j", 0.033, 0.3838, 0.3294], ["Cl", "8j", 0.2096, 0.2218, 0.6745], ["Cl", "8j", 0.2288, 0.1163, 0.9908]], "relaxed_in": "r²SCAN+rVV10", "starting_structure": "a calculated one from the Materials Project"}, "ground_state": {"method": "r²SCAN+rVV10", "program": "our DFT code", "energy_above_hull_meV_per_atom": 0, "magnetic_order": "none"}, "notes_on_the_results": {"notes": ["VASP then ran HSE06 on two of the defect's structures and on the perfect cell, with the atoms held. Those are the states that were stable in r²SCAN or might become so, and the hybrid hasn't tested any other charge. The valence-band top is the perfect cell's highest level, moved by r²SCAN's step from its k-point to the true top, and the gap of 1.7 eV is HSE06's by our DFT code. These values leave out spin–orbit coupling, which narrows the ground state's gap by 0.12 eV.", "As the Fermi level rises through the gap, the defect's charge seems to go from +1 to −1. (+1/−1) isn't settled: at a charge of 0, the search for a trapped electron found only one that has at most a quarter of its orbital on any one atom, and whose depth this method can't give. Such a carrier can still be a small polaron that one atom shares with its neighbours. By r²SCAN or r²SCAN+rVV10, with the self-interaction taken out, most that we examined had over two thirds of their orbital on seven atoms. Whatever that state's energy, the charges +1 and −1 cross 1.14 eV above the valence-band top and 0.53 eV below the conduction-band bottom, so the donor level is at least that deep. The charge of −1 may not be stable at all, since the state at a charge of 0 may lie lower.", "Counting from the valence-band top, the study from r²SCAN+rVV10's energies, in the same gap, has (+1/−1) unsettled at 1.03 eV. Not all of that study's levels are settled.", "At a charge of +1, it has 6 Ta at 2.07 Å. At a charge of −1, it has 2 In at 1.99 Å."]}, "run_times": {"this_property": ["Our DFT code, r²SCAN single point (28 atoms, 16 k-points): 22 s on 4 vCPUs (AMD EPYC).", "Our DFT code, r²SCAN single point (28 atoms, 60 k-points): 17 s on 16 vCPUs (AMD EPYC).", "Our DFT code, r²SCAN single point with band energies, 2 runs (28 atoms, 16 k-points): 15 s (bands at 15 k-points) and 21 s (bands at 45 k-points) on 16 vCPUs (AMD EPYC).", "Our DFT code, HSE06 single point with band energies (28 atoms, 3×3×3 k-mesh, bands at 3 k-points): 4.2 min on 32 vCPUs (AMD EPYC).", "Our DFT code, r²SCAN single point with band energies (28 atoms, 36 k-points, bands at 4 k-points): 8 s on 16 vCPUs (AMD EPYC).", "Our DFT code, r²SCAN DFPT Γ-point phonons, permittivity and Born charges with their ground state (28 atoms, 36 k-points, further k-points of its own for the field's response): 3.1 min on 16 vCPUs (AMD EPYC).", "pydefect, finite-size charge corrections, 29 runs: 2 to 4 s each on 4 vCPUs (AMD EPYC), summing to 84 s.", "Its runs, timed or not, include those on the perfect crystal, and the semilocal search for the defect's structures."]}}